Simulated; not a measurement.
{"formula": "CoTeS", "space_group": "P3m1", "property": "relaxed structure and formation energy", "method": {"name": "r²SCAN+rVV10", "program": "dft", "known_error": "On layered crystals in our tests, it missed measured formation enthalpies by 0.08 eV per atom and volumes by 1.9% on average. Its competing phases and elements may have used any of our builds. Put on one zero, their energies agreed within 0.13 meV per atom in nine of ten, but about one magnetic run in fifty ended in another state."}, "notes": ["A learned potential took the relaxation's first steps, and DFT finished it. No distortion of lower symmetry was looked for, except any that an order of spins or orbitals brings, so the crystal may be unstable against one.", "The values with spin–orbit coupling rest on a further run, with no atom moved. All the others leave it out.", "The hull is built from a list of measured and predicted phases of these elements, in the same method. Most of those were relaxed by a learned potential and then loosely by DFT, which in a few left the potential's cell as it was.", "In our tests the cohesive energies of 22 transition metals missed by 0.4 eV per atom on average, and a compound carries its elements' errors in proportion.", "The states at the Fermi level are averaged over about 0.1 eV.", "Our list of phases has no other structure of this formula, so none was compared."], "values": {"formation_energy_eV_per_atom": -0.237, "energy_above_hull_meV_per_atom": 137, "cohesive_energy_eV_per_atom": 3.76, "band_gap_eV": 0.0, "states_at_fermi_level_per_eV_per_atom": 0.46, "unenhanced_sommerfeld_coefficient_mJ_per_K2_per_mol_of_atoms": 1.08, "density_g_per_cm3": 6.47, "volume_Å3_per_atom": 18.7, "magnetic_order": "none", "formation_energy_with_spin_orbit_eV_per_atom": -0.237, "band_gap_with_spin_orbit_eV": 0.0, "states_at_fermi_level_with_spin_orbit_per_eV_per_atom": 0.47, "dimensions_of_bonding": 2, "is_polar": true, "nearest_neighbours_Å": {"Co–S": 2.25, "Co–Te": 2.54}, "neighbours": {"Co": "3 S at 2.25 Å and 3 Te at 2.54 Å [CoS₃Te₃ octahedron, angles 85 to 102°]", "Te": "3 Co at 2.54 Å", "S": "3 Co at 2.25 Å"}, "shortest_distances_of_other_pairs_Å": {"Co–Co": 3.48}, "lowest_mixture_of_other_formulas": [{"formula": "Co3S4", "space_group": "Fd-3m", "share_of_atoms": 0.583, "formation_energy_eV_per_atom": -0.559, "structure_is_from": "the Materials Project"}, {"formula": "CoTe2", "space_group": "Pnnm", "share_of_atoms": 0.25, "formation_energy_eV_per_atom": -0.192, "structure_is_from": "the Materials Project"}, {"formula": "Te", "share_of_atoms": 0.167}], "energy_above_that_mixture_meV_per_atom": 137}, "structure": {"cell": {"a": 3.479, "c": 5.354}, "sites": [["Co", "1a", 0, 0, 0], ["Te", "1b", "1/3", "2/3", 0.2903], ["S", "1c", "2/3", "1/3", 0.8125]], "relaxed_in": "r²SCAN+rVV10", "before_relaxation": {"source": "a calculated one from the Alexandria database", "space_group": "P3m1", "cell": {"a": 3.52, "c": 5.343}, "sites": [["Co", "1a", 0, 0, 0], ["Te", "1b", "1/3", "2/3", 0.2903], ["S", "1c", "2/3", "1/3", 0.8164]]}}, "notes_on_the_results": {"notes": ["Through its 3 Te and 3 S, Co shares edges with 6 Co.", "The strongest bonds, judged by their lengths, form layers, and the shortest contact between those is Te–S at 3.44 Å.", "The formation energy is relative to ferromagnetic fcc Co (lower in r²SCAN+rVV10 than its usual form), trigonal Te and orthorhombic S₈.", "No lower state came from starting with parallel or opposed spins."]}, "run_times": {"relaxation_and_ground_state": ["The learned potential PET-OMat, first guess at the structure, which DFT may not use (3 atoms): 11 s on 4 vCPUs (AMD EPYC).", "r²SCAN+rVV10 single point, 10 runs: from 5 s (3 atoms, 700 k-points, light settings) to 19 s (3 atoms, 240 k-points, spin-polarised) on 4 vCPUs, summing to 1.8 min.", "r²SCAN+rVV10 single point, 4 runs (6 atoms, spin-polarised, light settings): from 9 s to 11 s (both of those: 350 k-points) on 16 vCPUs (AMD EPYC), summing to 40 s.", "r²SCAN+rVV10 relaxation (3 atoms, 756 k-points, 7 steps): 12 s on 4 vCPUs (AMD EPYC).", "r²SCAN+rVV10 relaxation (3 atoms, 4,500 k-points, 6 steps): 19 s on 16 vCPUs (AMD EPYC).", "r²SCAN+rVV10 single point with band energies (3 atoms, 972 k-points, bands at 433 k-points): 17 s on 4 vCPUs (AMD EPYC).", "r²SCAN+rVV10 single point with density of states (3 atoms, 3,087 k-points): 39 s on 4 vCPUs (Intel Xeon).", "r²SCAN+rVV10+SOC single point with density of states (3 atoms, 3,087 k-points): 16 s on 16 vCPUs (AMD EPYC).", "Together these used 33 vCPU-minutes."]}}